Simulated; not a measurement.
{"formula": "KSmTe2", "space_group": "R-3m", "property": "orbital make-up of the electronic states", "method": {"name": "r²SCAN+rVV10, with Löwdin's projections of the states", "program": "our DFT code", "known_error": "In our tests on 61 crystals, our DFT code and VASP agreed within 0.05 eV on a centre and 1 point on a share nine times in ten, but another choice of orbitals often changes a share by 10 to 60% of itself, and typically moves a centre by 0.1 eV, or by 0.3 for an early metal's d and 0.7 for a metal's p."}, "notes": ["Our DFT code projects the states on free atoms' orbitals, made orthogonal by Löwdin's method, and our own script averages over energy, so counts and shares are approximate.", "A shell's centre is the mean energy of the middle 80% of its filled states, over all its element's atoms, and its marks are the means around their 10% and 90% points. Its count includes its share of the bonds, so a formally empty shell has one too.", "Energies are from the valence-band top, and states are counted down to −17 eV. A shell may have gaps between its marks, so its centre is a mean and needn't be a level. Weight in a distant band can pull a mark far out, and the centre too.", "The shares of the highest filled and the lowest empty state are means over any states that are degenerate with them. Those within 0.3 eV can differ, since a flatter band nearby can outweigh that state.", "The rest of the states lies in shells that aren't named, such as most elements' outer s, or in no orbital, as between the atoms. Most metals' empty p shells aren't projected on, so their neighbours' counts and shares take in part of that weight.", "The d shell of Sm is wide enough to take in part of the neighbours' states, so its weight in the filled states can be too high.", "These states are calculated without spin–orbit coupling, which would split Te 5p.", "The remaining notes are on the crystal's structure and ground state.", "Sm is calculated as trivalent, with its 4f electrons held in the core, so their moment and levels are left out. Its PAW file is pslibrary's, regenerated with an added f projector that was set by agreement with VASP.", "Sm's empty 4f level may really lie below the conduction band, and narrow the gap.", "The gap in r²SCAN+rVV10 is typically 20 to 30% too narrow, by our tests.", "With spin–orbit coupling a gap in r²SCAN+rVV10 is usually too narrow, so it needn't be nearer the real one than the gap without.", "The ground state's values with spin–orbit coupling are our DFT code's without it, plus the changes that VASP finds in r²SCAN, since our DFT code can't add it with our PAW files that hold 4f electrons in the core."], "caution": "The crystal's structure or ground state is in some doubt; see the notes after the results.", "structure": {"cell": {"a": 4.53, "c": 24.323}, "sites": [["K", "3a", 0, 0, 0], ["Sm", "3b", 0, 0, 0.5], ["Te", "6c", 0, 0, 0.2386]], "relaxed_in": "r²SCAN+rVV10", "starting_structure": "a calculated one from the Materials Project"}, "values": {"filled_shells": {"K 3p": {"electrons_per_atom": 6.0, "centre_eV": -13.7, "lower_mark_eV": -13.8, "upper_mark_eV": -13.6}, "Sm 5d": {"electrons_per_atom": 1.9, "centre_eV": null, "lower_mark_eV": null, "upper_mark_eV": -1.2}, "Te 5s": {"electrons_per_atom": 1.7, "centre_eV": -10.05, "lower_mark_eV": -10.3, "upper_mark_eV": -9.8}, "Te 5p": {"electrons_per_atom": 4.8, "centre_eV": -1.62, "lower_mark_eV": -2.7, "upper_mark_eV": -0.7}}, "shares_within_0.3_eV_of_the_valence_band_top_percent": {"Te 5p": 94, "Sm 5d": 4, "the rest": 2}, "shares_within_0.3_eV_of_the_conduction_band_bottom_percent": {"Sm 5d": 79, "Te 5p": 8, "the rest": 13}, "shares_of_the_highest_filled_state_percent": {"Te 5p": 99, "the rest": 1}, "shares_of_the_lowest_empty_state_percent": {"Sm 5d": 80, "Te 5p": 6, "the rest": 14}}, "ground_state": {"method": "r²SCAN+rVV10", "program": "our DFT code", "energy_above_hull_meV_per_atom": 0, "magnetic_order_without_4f_moments": "none"}, "notes_on_the_results": {"notes": ["Part of Sm 5d lies far down, among the s bands, which pull its lower mark down to −8.2 eV, and can pull its centre too, which comes out at −2.30 eV, so neither is given as a value.", "The highest energy at which K 3p holds most of the states is −13.63 eV, and the next band begins 2.90 eV above that.", "The remaining notes are on the crystal's structure and ground state.", "The ground state's band edges weren't searched for again with spin–orbit coupling, so its gap with that may be too wide."]}, "run_times": {"this_property": ["Our DFT code, r²SCAN+rVV10 single point with density of states (4 atoms, 7×7×7 k-mesh, 14×14×14 k-mesh for the density of states): 11 s on 16 vCPUs (AMD EPYC)."]}}